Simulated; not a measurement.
{"formula": "GaTi4Se4S4", "space_group": "F-43m", "property": "electric field gradients and quadrupole couplings", "method": {"name": "r²SCAN", "program": "dft", "known_error": "In our tests on 74 crystals, none a known magnet or with a U, 83 quadrupole couplings lay typically 10% from the measured ones, but small ones can be far off, and in four salts with nearly degenerate d orbitals Fe's Mössbauer splittings were mostly 1.6 to 3 times too large."}, "notes": ["The gradients are for atoms at rest. Vzz is the tensor's principal value of largest size. A coupling is the size of eQVzz/h, for the isotope's tabulated quadrupole moment Q (Stone, IAEA, INDC(NDS)-0833, 2021).", "The gradients are those of the magnetic state, whose order, uneven filling of the orbitals or slight distortion can give a site a gradient or an asymmetry that the structure's symmetry forbids. Where it makes a site's atoms differ, the largest is given. An NQR line leaves out the hyperfine field of that order, which would split it.", "The remaining notes are on the crystal's structure and ground state.", "r²SCAN can choose the wrong magnetic order, or give one to a crystal that really has none."], "caution": "The crystal's structure or ground state is in some doubt; see the notes after the results.", "values": {"sites": {"Ga": {"Vzz_1e21_V_per_m2": 0.0}, "Ti": {"Vzz_1e21_V_per_m2": 1.69, "asymmetry": 0.02, "Vzz_axis": "along ⟨111⟩", "isotope": "49Ti", "quadrupole_coupling_size_MHz": 10.1, "highest_NQR_line_MHz": 2.16}, "Se": {"Vzz_1e21_V_per_m2": 17.5, "asymmetry": 0.01}, "S": {"Vzz_1e21_V_per_m2": -0.51, "asymmetry": 0.07, "isotope": "33S", "quadrupole_coupling_size_MHz": 0.863, "highest_NQR_line_MHz": 0.432}}}, "structure": {"cell": {"a": 10.363}, "sites": [["Ga", "4a", 0, 0, 0], ["Ti", "16e", 0.3925, 0.3925, 0.3925], ["Se", "16e", 0.134, 0.134, 0.134], ["S", "16e", 0.6208, 0.6208, 0.6208]], "relaxed_in": "r²SCAN", "starting_structure": "a calculated one, made by putting other elements into a structure from the Materials Project or the Crystallography Open Database and relaxing it with the learned potential PET-OMat"}, "ground_state": {"method": "r²SCAN", "program": "dft", "energy_above_hull_meV_per_atom": 11, "magnetic_order": "antiferromagnetic"}, "notes_on_the_results": {"notes": ["Among the atoms of Ti, Vzz lies along 4 different directions.", "The remaining notes are on the crystal's structure and ground state.", "Calculated moments can open a gap as narrow as this crystal's in one that is really a metal, as r²SCAN's do in TaSe₂, though a real gap may also be wider."]}, "run_times": {"this_property": ["r²SCAN single point with electric field gradients, 2 runs (26 atoms, spin-polarised): 36 s (96 k-points) and 61 s (245 k-points) on 16 vCPUs (AMD EPYC)."]}}